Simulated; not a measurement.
{"series": "Core levels after adsorption of SF6 on monoclinic ZrO₂(-111)", "what_changes": "how the surface is ended", "about": "These values are gathered from the members' own records, and the series may have further members that aren't given here. A pair of members is compared in the methods that have both. The methods disagree on it if two put it in opposite orders, each by more than any stated margin, and it's otherwise too close to tell if one is within that margin. Signs are counted likewise. A percentage is null where the mean size is within the margin. Agreement between methods doesn't show that they're right.", "quantities": [{"quantity": "F 1s binding energy from the clean face's vacuum level, in eV", "methods_and_checks": ["Plane-wave PAW DFT in VASP 6.6.1, as the difference of total energies with and without a core hole, corrected on a surface for the hole's periodic images. Each functional takes the same structure, which r²SCAN+rVV10 in our DFT code relaxed, mostly from a learned potential's proposal. Each element's binding energies are tied to one measured line, so the functionals' agreement on their size shows little, and it's their changes between members that test them. The runs have a frozen core, and on our test molecules r²SCAN's 2p shifts of Al, Si, P and S were on average 6 to 7% larger than all-electron PySCF's, by up to 0.6 eV, and some metals' were off by as large a share or more. A small shift whose initial- and final-state parts nearly cancel can be off by a larger one. A member with unlike atoms of an element gives the sort that its note names. Unless the quantity names an element, that atom can be of another element from one member to the next, as the one that binds comes first. Outside metals each face has its own zero, its vacuum level, so a change of binding energy between faces includes that of their potentials, and spectra wouldn't show it as it stands. Members can differ in their site and coverage, and their own records have the known errors."], "members": [{"member": "bare monoclinic ZrO₂(-111)", "note": "1s of F in SF6, bonded to S, and to Zr of the surface; its own record has a doubt; its sort is unchecked against measurements. Its energy was slow to settle, probably as electrons drifted into a level that the hole pulls down, so every functional's value may include some or all of that transfer.", "HSE06": 694.16, "PBEsol": 693.89}, {"member": "hydroxylated monoclinic ZrO₂(-111), with 4.5 bridging OH per nm²", "note": "1s of F in SF6, bonded to S, and to Zr of the surface; its own record has a doubt; its sort is unchecked against measurements. Its energy was slow to settle, probably as electrons drifted into a level that the hole pulls down, so every functional's value may include some or all of that transfer.", "HSE06": 693.79, "PBEsol": 693.55}]}, {"quantity": "shift from free SF6's F bonded to S, in eV", "methods_and_checks": ["Plane-wave PAW DFT in VASP 6.6.1, as the difference of total energies with and without a core hole, corrected on a surface for the hole's periodic images. Each functional takes the same structure, which r²SCAN+rVV10 in our DFT code relaxed, mostly from a learned potential's proposal. Each element's binding energies are tied to one measured line, so the functionals' agreement on their size shows little, and it's their changes between members that test them. The runs have a frozen core, and on our test molecules r²SCAN's 2p shifts of Al, Si, P and S were on average 6 to 7% larger than all-electron PySCF's, by up to 0.6 eV, and some metals' were off by as large a share or more. A small shift whose initial- and final-state parts nearly cancel can be off by a larger one. A member with unlike atoms of an element gives the sort that its note names. Unless the quantity names an element, that atom can be of another element from one member to the next, as the one that binds comes first. Outside metals each face has its own zero, its vacuum level, so a change of binding energy between faces includes that of their potentials, and spectra wouldn't show it as it stands. Members can differ in their site and coverage, and their own records have the known errors."], "members": [{"member": "bare monoclinic ZrO₂(-111)", "note": "1s of F in SF6, bonded to S, and to Zr of the surface; counted from free SF6's F bonded to S; its own record has a doubt; its sort is unchecked against measurements. Its energy was slow to settle, probably as electrons drifted into a level that the hole pulls down, so every functional's value may include some or all of that transfer.", "HSE06": -0.73, "PBEsol": -0.9}, {"member": "hydroxylated monoclinic ZrO₂(-111), with 4.5 bridging OH per nm²", "note": "1s of F in SF6, bonded to S, and to Zr of the surface; counted from free SF6's F bonded to S; its own record has a doubt; its sort is unchecked against measurements. Its energy was slow to settle, probably as electrons drifted into a level that the hole pulls down, so every functional's value may include some or all of that transfer.", "HSE06": -1.1, "PBEsol": -1.24}]}, {"quantity": "shift from the substrate's own line, of a surface atom that the species has changed, in eV", "methods_and_checks": ["Plane-wave PAW DFT in VASP 6.6.1, as the difference of total energies with and without a core hole, corrected on a surface for the hole's periodic images. Each functional takes the same structure, which r²SCAN+rVV10 in our DFT code relaxed, mostly from a learned potential's proposal. Each element's binding energies are tied to one measured line, so the functionals' agreement on their size shows little, and it's their changes between members that test them. The runs have a frozen core, and on our test molecules r²SCAN's 2p shifts of Al, Si, P and S were on average 6 to 7% larger than all-electron PySCF's, by up to 0.6 eV, and some metals' were off by as large a share or more. A small shift whose initial- and final-state parts nearly cancel can be off by a larger one. A member with unlike atoms of an element gives the sort that its note names. Unless the quantity names an element, that atom can be of another element from one member to the next, as the one that binds comes first. Outside metals each face has its own zero, its vacuum level, so a change of binding energy between faces includes that of their potentials, and spectra wouldn't show it as it stands. Members can differ in their site and coverage, and their own records have the known errors."], "members": [{"member": "bare monoclinic ZrO₂(-111)", "note": "3d5/2 of surface Zr bonded to 6 O, and to F of the species; its sort is unchecked against measurements", "r²SCAN": 0.19, "HSE06": 0.21, "PBEsol": 0.17}, {"member": "hydroxylated monoclinic ZrO₂(-111), with 4.5 bridging OH per nm²", "note": "3d5/2 of surface Zr bonded to 6 O, and to F of the species; its sort is unchecked against measurements", "r²SCAN": -0.21, "HSE06": -0.21, "PBEsol": -0.17}], "agreement": {"margin": 0.1, "all methods": {"on_each_member's_sign": {"agree": 2, "disagree": 0}, "on_each_pair's_order": {"agree": 1, "disagree": 0}}, "HSE06 against r²SCAN": {"on_each_member's_sign": {"agree": 2, "disagree": 0}, "on_each_pair's_order": {"agree": 1, "disagree": 0}, "mean_difference": 0.01, "mean_absolute_difference_as_percent_of_the_mean_size": 5.0, "mean_absolute_difference_in_changes_between_members_as_percent_of_their_mean_size": 5.0}, "PBEsol against r²SCAN": {"on_each_member's_sign": {"agree": 2, "disagree": 0}, "on_each_pair's_order": {"agree": 1, "disagree": 0}, "mean_difference": 0.01, "mean_absolute_difference_as_percent_of_the_mean_size": 15.0, "mean_absolute_difference_in_changes_between_members_as_percent_of_their_mean_size": 15.0}}}]}